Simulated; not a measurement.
{"step": "CHCHCC* → C2H2* + C2*", "face": "C54-TiSi₂(131)", "about": "Part of a network of reactions for the thermal atomic layer deposition of TiSi2 on itself. The slab was cut from the crystal at rev-vdW-DF2's lattice (a = 4.805, b = 8.267, c = 8.541 Å), and is 7.5 Å thick, with its lowest 50% of atoms held and Si and Ti outermost. In rev-vdW-DF2 its surface energy is 10% above that of the lowest face that was tried, (111), at chemical potentials midway between those of the film's equilibria with its two neighbouring solids. In rev-vdW-DF2's tests of this slab with Cl, CO and an adatom, a finer k-mesh than the energies' moved an energy of adsorption by up to 0.01 eV (0.8%), a wider cell (where the site was the same) by 0.008 eV (0.5%), and more held layers by 0.01 eV (0.7%), where the percentages are of those energies' mean size. By rev-vdW-DF2's static energies this ending would take up more Si even at the film's Si-poor limit, so a lone fragment here binds to a face that would probably be partly covered. The film is taken to be this form of the crystal, though it may grow in another, or be amorphous.", "method": "Plane-wave PAW DFT in our DFT code. rev-vdW-DF2 made the structures and vibrations, from starts that learned potentials proposed, and r²SCAN+rVV10, optB88-vdW and RPBE are single points on those structures. optB88-vdW is close kin to rev-vdW-DF2, so their agreement shows little, and RPBE has no dispersion, so it binds large fragments too weakly. A star marks what is adsorbed. Each fragment is alone in its cell on a clean face, where a film that grows is crowded and rough. Energies are electronic, with no zero-point energy unless they say so. The slab is Ti24Si48, with its lowest 36 atoms held, in a cell of 1.11 nm² by 22.5 Å, with a dipole correction. Its k-mesh is 2×2 shifted for structures and 3×3 shifted for energies, which are extrapolated from a Gaussian smearing of 0.2 eV. Each energy had a search for lower electronic states. rev-vdW-DF2's also tested for a magnet, and the other methods have spin only where it found one. Wavenumbers are with the slab held still, so by the reduced mass the stretch of a bond to one of its atoms is too low, by up to about half where that atom is much the lighter. Reactants and products are each at their lowest found, and apart, from runs that aren't among those timed here. Atoms count as bonded within 1.22 times the sum of their covalent radii plus 0.1 Å, and hollows of different stacking aren't told apart.", "search": "The learned potential PET-MAD began 18 scans and 40 guesses with the bonds half made, and refined the lowest, which it also tried at 24 other places. Another learned potential climbed from 32 copies of the lowest tops. DFT tried 4 of the lowest paths, and a lower one may exist. Moves between sites and conformers are taken to be faster than the step. One calculator jumped between all these structures, which is the likely cause of any warning on its trajectory's energy.", "known_errors": ["Against 15 barriers of small molecules on Ru, Rh, Ir and NiAl, derived from measurements (three are those of functionals that match molecular beams, one of them RPBE), the mean absolute error was 0.41 eV (46% of the mean size) in rev-vdW-DF2, 0.50 (55%) in r²SCAN+rVV10, 0.35 (39%) in optB88-vdW and 0.16 (18%) in RPBE. On average rev-vdW-DF2 put the 7 from the gas 0.56 eV (77%) too low, the 5 splittings on the surface 0.29 eV (31%) too low and the 3 recombinations 0.28 eV (22%) too high. In rev-vdW-DF2, 29 differences between them of over 0.2 eV (0.87 on average) were 58% off, and 86% had the right sign. So rev-vdW-DF2 missed our pass mark (0.2 eV and 25%, with differences under 50% off and 85% right in sign). RPBE met it. Trends between faces are barely tested. No measured case had a halogen, a precursor or a large ligand, or was on Mo or a silicide.", "A random 162 steps were searched again on PET-MAD alone, about three times as hard and from another seed. In rev-vdW-DF2 its top was over 0.1 eV lower (about 14% of a typical barrier) in 24, and that much higher in 11. Only 10 of the lower ones were converged saddles that lead to the products, and those were at most 0.5 eV lower.", "As a test of the program alone, VASP made r²SCAN+rVV10 single points on the same structures for 1099 steps of smaller fragments without spin. Its barriers differed from our DFT code's by a mean 0.004 eV (0.6% of their mean size), and by at most 0.03."], "outcome": "The top is a saddle that was converged on DFT's forces, with a negative curvature along its mode. DFT relaxations from its two sides gave the structures before and after it. Those could stop at 0.05 eV/Å, so either may be a shelf and no true minimum.", "top_above_the_reactants_eV": {"rev-vdW-DF2": 1.79, "r²SCAN+rVV10": 1.83, "optB88-vdW": 1.83, "RPBE": 1.88, "range": "0.09 eV, 5% of their mean size (0.04 eV without RPBE)"}, "reaction_energy_eV": {"rev-vdW-DF2": 0.08, "r²SCAN+rVV10": -0.08, "optB88-vdW": 0.08, "RPBE": 0.06, "range": "0.16 eV, of values near zero (0.16 eV without RPBE)", "signs": "differ"}, "rates": {"about": "By transition-state theory, at kT/h over the highest in free energy of the top and the two sides, with no tunnelling, diffusion or count of equivalent paths. Where two fragments meet, a constant is per site, and is to be multiplied by both coverages. The adsorbate's atoms vibrate harmonically on a rigid slab, with imaginary modes and those under 50 cm⁻¹ raised to that, which understates the entropy of what is loosely bound.", "°C": [200, 300, 400], "forward": {"rev-vdW-DF2_zero_point_change_to_the_top_eV": -0.14, "rev-vdW-DF2_prefactor_over_the_top_at_300_°C_per_s": "1.8e+13", "log10_rate_constant_per_s": {"rev-vdW-DF2": [-4.4, -1.2, 1.0], "r²SCAN+rVV10": [-4.8, -1.6, 0.7], "optB88-vdW": [-4.9, -1.6, 0.7], "RPBE": [-5.3, -2.0, 0.4], "range": [0.9, 0.8, 0.6], "range_without_RPBE": [0.5, 0.4, 0.3]}}, "backward": {"rev-vdW-DF2_zero_point_change_to_the_top_eV": -0.1, "rev-vdW-DF2_prefactor_over_the_top_at_300_°C_per_s": "1.3e+13", "log10_rate_constant_per_s": {"rev-vdW-DF2": [-4.1, -1.0, 1.2], "r²SCAN+rVV10": [-6.2, -2.8, -0.3], "optB88-vdW": [-4.6, -1.4, 0.8], "RPBE": [-5.2, -1.9, 0.4], "range": [2.1, 1.8, 1.5], "range_without_RPBE": [2.1, 1.8, 1.5]}}}, "in_rev-vdW-DF2": {"apart": {"CHCHCC*": "C to 2 Si and 1 Ti; C to 1 Si and 1 Ti (×2); C to 1 Ti", "C2H2*": "C to 1 Si and 1 Ti (×2)", "C2*": "C to 2 Si and 1 Ti (×2)"}, "along_the_path": {"before": {"eV_against_the_top_on_the_structures_mesh": -1.21, "parting_C2–C3_Å": 1.41, "bonded": "C to 2 Si and 1 Ti; C to 1 Si and 1 Ti; C to 1 Ti; C to 1 Si and 2 Ti"}, "top": {"eV_against_the_top_on_the_structures_mesh": 0.0, "parting_C2–C3_Å": 2.1, "bonded": "C to 2 Si and 1 Ti (×2); C to 1 Ti; C to 1 Si and 2 Ti"}, "after": {"eV_against_the_top_on_the_structures_mesh": -0.27, "parting_C2–C3_Å": 2.77, "bonded": "C to 2 Si and 1 Ti (×2); C to 1 Ti; C to 1 Si and 2 Ti; H to 1 Ti"}}, "at_the_top": {"bonds_to_the_slab_Å": {"C1–Si(s)": [1.99, 2.17], "C1–Ti(s)": [2.12], "C2–Ti(s)": [2.0], "C2–Si(s)": [2.02, 2.21], "C3–Ti(s)": [2.04], "C5–Si(s)": [1.97], "C5–Ti(s)": [2.24, 2.28]}, "own_bonds_Å": {"C1–C2": 1.38, "C3–H4": 1.09, "C3–C5": 1.42, "C5–H6": 1.12}, "bader_charge_e": -3.17, "bader_charges_e": {"C1": -1.08, "C2": -0.95, "C3": -0.3, "H4": 0.09, "C5": -0.98, "H6": 0.05}, "work_function_eV": {"clean": 4.38, "with_it": 4.39}, "d_band_centre_of_the_bonded_atoms_when_clean_eV": 1.04, "largest_move_of_a_slab_atom_Å": 0.29, "wavenumbers_cm-1": "289i 255 261 345 352 399 442 461 475 533 589 651 906 1034 1114 1230 2770 3116", "structure_Å": "C1 0.00 0.00 0.83; C2 -0.91 -1.03 0.71; C3 -1.04 -2.82 1.80; H4 -0.82 -2.42 2.79; C5 -0.61 -4.02 1.18; H6 -0.83 -4.97 1.73; Si(s) 0.42 -1.43 -0.75; Si(s) -0.68 1.68 -0.01; Ti(s) 1.85 0.56 -0.04; Si(s) -2.51 -0.26 -0.61; Ti(s) -1.84 -2.63 -0.06; Ti(s) -0.86 -5.55 -0.49; Si(s) 1.02 -3.88 0.09"}}, "run_times": ["a search for a fragment's poses with the learned potential PET-MAD (78 atoms): 608 s on 16 vCPUs (Intel Xeon).", "a search for a step's saddles with the learned potential PET-MAD (78 atoms): 799 s on 16 vCPUs (Intel Xeon).", "rev-vdW-DF2 search for a saddle and its ends in our DFT code, with the learned potential PET-MAD choosing the steps, 2 runs (78 atoms): 374 to 604 s each on 16 vCPUs (AMD EPYC).", "rev-vdW-DF2 relaxation of a slab in our DFT code (72 atoms): 31 s on 16 vCPUs (AMD EPYC).", "rev-vdW-DF2 single point on a slab in our DFT code, with a search for lower electronic states, 3 runs (72 to 78 atoms): 17 to 324 s each on 16 vCPUs (AMD EPYC, Intel Xeon).", "r²SCAN+rVV10 single point on a slab in our DFT code, with a search for lower electronic states, 2 runs (72 to 78 atoms): 97 to 121 s each on 16 vCPUs (AMD EPYC, Intel Xeon).", "optB88-vdW single point on a slab in our DFT code, with a search for lower electronic states, 2 runs (72 to 78 atoms): 40 to 41 s each on 16 vCPUs (AMD EPYC, Intel Xeon).", "RPBE single point on a slab in our DFT code, with a search for lower electronic states, 2 runs (72 to 78 atoms): 31 to 38 s each on 16 vCPUs (AMD EPYC, Intel Xeon).", "searches for saddles and their ends with a learned potential, and not DFT (78 atoms): 23 s on one shared H100.", "rev-vdW-DF2 force constants of an adsorbate by finite differences in our DFT code (78 atoms): 373 s on 16 vCPUs (AMD EPYC)."]}